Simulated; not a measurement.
{"formula": "La3PuO4Cl4", "space_group": "Pmm2", "property": "magnetic ground state among collinear orders", "method": {"name": "r²SCAN", "program": "dft", "known_error": "On compounds of Ce, Yb and the actinides in our tests, it told rightly whether a magnet has a net moment or is an antiferromagnet in 29 of 41, and gave moments to 30 of 43 that have no magnetic order."}, "notes": ["The moments are spins alone, and a site's is that within a sphere whose radius is about 0.4 of its atom's shortest bond.", "The values with spin–orbit coupling rest on a further run, with no atom moved and the spins started along c. All the others leave it out. A small change in an actinide's spin doesn't show that the coupling matters little.", "A partly filled 5f shell has several states in r²SCAN, and a calculation can end in one that is up to 0.1 eV per atom above the lowest, with another gap and another ranking of the magnetic orders.", "The moments on plutonium are the spins alone, without the orbital moment, which opposes the spin and is usually as large or larger. The real moments on plutonium, and their order, may be quite different, or they may vanish. With five 5f electrons plutonium's real moment is about 1 μB at most, and with six it is zero, so a larger spin here doesn't mean a larger real moment.", "r²SCAN puts the filled 5f levels of plutonium too high and the empty ones too low, so the real gap may be much wider than r²SCAN's, as it was by 1.5 to 2 eV in our tests of three dioxides.", "With spin–orbit coupling a gap in r²SCAN is usually too narrow, so it needn't be nearer the real one than the gap without."], "caution": "Some of these results are doubtful; see the notes after them.", "structure": {"cell": {"a": 4.1, "b": 8.184, "c": 6.915}, "sites": [["La", "1a", 0, 0, 0], ["La", "2h", 0.5, 0.2504, 0.3539], ["Pu", "1b", 0, 0.5, 0.0093], ["O", "1c", 0.5, 0, 0.1774], ["O", "1d", 0.5, 0.5, 0.1773], ["O", "2g", 0, 0.2532, 0.1757], ["Cl", "1a", 0, 0, 0.5452], ["Cl", "1b", 0, 0.5, 0.5498], ["Cl", "2h", 0.5, 0.253, 0.8106]], "relaxed_in": "r²SCAN", "starting_structure": "a calculated one, made by putting other elements into a structure from the Materials Project or the Crystallography Open Database and relaxing it with the learned potential PET-OMat"}, "values": {"magnetic_order": "ferromagnetic", "kind_of_order_is_decided_in_this_method": false, "net_moment_μB_per_formula_unit": 5.0, "magnetisation_T": 0.25, "site_moments_μB": {"Pu": 4.37}, "with_spin_orbit": {"sizes_of_spin_moments_μB": {"Pu": 4.21}, "net_spin_moment_μB_per_formula_unit": 4.85}, "without_it_on_the_same_k_points": {"sizes_of_spin_moments_μB": {"Pu": 4.37}, "net_spin_moment_μB_per_formula_unit": 5.0}, "list_of_orders": [{"order": "parallel spins", "energy_meV_per_magnetic_atom": 0}, {"order": "spins opposed in none of the Pu–Pu pairs at 4.10 Å, none at 6.92 Å and all at 8.18 Å", "energy_meV_per_magnetic_atom": 0.0}, {"order": "spins opposed in none of the Pu–Pu pairs at 4.10 Å, all at 6.92 Å and all at 8.18 Å", "energy_meV_per_magnetic_atom": 0.3}, {"order": "spins opposed in none of the Pu–Pu pairs at 4.10 Å, all at 6.92 Å and none at 8.18 Å", "energy_meV_per_magnetic_atom": 0.5}, {"order": "spins opposed in all of the Pu–Pu pairs at 4.10 Å, all at 6.92 Å and all at 8.18 Å", "energy_meV_per_magnetic_atom": 3.5}]}, "ground_state": {"method": "r²SCAN", "program": "dft", "energy_above_hull_meV_per_atom": 4}, "notes_on_the_results": {"notes": ["By their coarse meshes of k-points, the list's energies can be several meV off.", "The magnetic order is undecided, since the lowest states are too close to rank with confidence. The values are for one of them.", "This is the lowest state found from nine collinear starts. The list's distances and energies, per Pu, are from rougher runs with fewer k-points, on the structure relaxed from parallel spins. In the rougher runs, an opposed order at +3.5 meV per Pu has a gap in r²SCAN that is 0.05 eV narrower than parallel spins'. The list leaves out further states, from +3.5 up.", "A run with spin–orbit coupling can settle in several states, so it was started both afresh and from the saved density of a run without the coupling. The start from the density gives the values with the coupling, since it ended 160 meV per Pu atom below the fresh start, which had no gap, or one under 0.05 eV. These starts can't rule out a still lower state. Each run that read the density was on the DFT code, and its time includes a repeat of the run that saved it."]}}